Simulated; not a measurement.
{"formula": "La8CoIrPd2", "space_group": "P2/m", "property": "relaxed structure and formation energy", "method": {"name": "r²SCAN", "program": "dft", "known_error": "On alloys and other crystals with few anions or none in our tests, it missed measured formation enthalpies by 0.05 eV per atom and volumes by 1.5% on average. Its competing phases and elements may have used any of our builds. Put on one zero, their energies agreed within 0.13 meV per atom in nine of ten, but about one magnetic run in fifty ended in another state."}, "notes": ["A learned potential took the relaxation's first steps, and DFT finished it. No distortion of lower symmetry was looked for, except any that an order of spins or orbitals brings, so the crystal may be unstable against one.", "The values with spin–orbit coupling rest on a further run, with no atom moved. All the others leave it out.", "The hull is built from a list of measured and predicted phases of these elements, in the same method. Most of those were relaxed by a learned potential and then loosely by DFT, which in a few left the potential's cell as it was.", "In our tests the cohesive energies of 22 transition metals missed by 0.4 eV per atom on average, and a compound carries its elements' errors in proportion.", "The states at the Fermi level are averaged over about 0.1 eV.", "A label such as La1 counts that element's sites, in the structure's order.", "Our list of phases has no other structure of this formula, so none was compared.", "r²SCAN puts the magnetic metals Cr, Fe and Co too low in energy beside many of their compounds, so one that has been made can seem unstable, most of all where that element is among its competing phases. In our tests, the formation energies of CoSb, Co₂P, Zr₂Co, HfCo₂, FeGe, FeSi and Cr₃Si lay about 0.1 to 0.2 eV per atom above measured ones, but those of Pt's alloys with Cr or Fe (CrPt₃, FePt, FePt₃ and Fe₃Pt) lay about as far below."], "structure": {"cell": {"a": 6.177, "b": 8.8, "c": 7.032, "beta": 94.89}, "sites": [["La", "2m", 0.3947, 0, 0.2383], ["La", "2n", 0.4037, 0.5, 0.2405], ["La", "4o", 0.1068, 0.2411, 0.7736], ["Co", "1a", 0, 0, 0], ["Ir", "1b", 0, 0.5, 0], ["Pd", "2l", 0.5, 0.2497, 0.5]], "relaxed_in": "r²SCAN", "before_relaxation": {"source": "a calculated one from the Alexandria database", "space_group": "P2/m", "cell": {"a": 6.696, "b": 8.477, "c": 6.978, "beta": 91.84}, "sites": [["La", "2m", 0.3537, 0, 0.2382], ["La", "2n", 0.3617, 0.5, 0.2413], ["La", "4o", 0.1421, 0.2414, 0.7745], ["Co", "1a", 0, 0, 0], ["Ir", "1b", 0, 0.5, 0], ["Pd", "2l", 0.5, 0.2483, 0.5]]}}, "values": {"formation_energy_eV_per_atom": -0.404, "energy_above_hull_meV_per_atom": 80, "cohesive_energy_eV_per_atom": 4.7, "band_gap_eV": 0.0, "states_at_fermi_level_per_eV_per_atom": 0.78, "unenhanced_sommerfeld_coefficient_mJ_per_K2_per_mol_of_atoms": 1.85, "density_g_per_cm3": 6.87, "volume_Å3_per_atom": 31.74, "magnetic_order": "none", "formation_energy_with_spin_orbit_eV_per_atom": -0.4, "band_gap_with_spin_orbit_eV": 0.0, "states_at_fermi_level_with_spin_orbit_per_eV_per_atom": 0.78, "dimensions_of_bonding": 3, "is_polar": false, "nearest_neighbours_Å": {"La–Co": 2.77, "La–Ir": 2.89, "La–Pd": 2.89}, "neighbours": {"La1": "1 Co at 2.84 Å, 2 Pd at 2.90 Å and 6 La (1 at 3.70, 4 at 3.75 and 1 at 3.80 Å)", "La2": "2 Pd at 2.89 Å, 1 Ir at 2.89 Å and 6 La at 3.68 to 3.88 Å", "La3": "1 Co at 2.77 Å, 1 Ir at 2.89 Å, 1 Pd at 3.23 Å and 6 La at 3.55 to 3.96 Å", "Co": "6 La (4 at 2.77 and 2 at 2.84 Å) [octahedron, angles 80 to 100°]", "Ir": "6 La at 2.89 Å [octahedron, angles 76 to 104°]", "Pd": "6 La (2 at 2.89, 2 at 2.90 and 2 at 3.23 Å)"}, "lowest_mixture_of_other_formulas": [{"formula": "La7Pd3", "space_group": "P6_3mc", "share_of_atoms": 0.521, "formation_energy_eV_per_atom": -0.534, "structure_is_from": "the Materials Project"}, {"formula": "La5Ir2", "space_group": "C2/c", "share_of_atoms": 0.292, "formation_energy_eV_per_atom": -0.608, "structure_is_from": "the Materials Project"}, {"formula": "LaCo", "space_group": "P6_3/mmc", "share_of_atoms": 0.167, "formation_energy_eV_per_atom": -0.07, "structure_is_from": "our own calculations"}, {"formula": "LaPd", "space_group": "Cmcm", "share_of_atoms": 0.021, "formation_energy_eV_per_atom": -0.844, "structure_is_from": "the Materials Project"}], "energy_above_that_mixture_meV_per_atom": 80}, "notes_on_the_results": {"notes": ["The formation energy is relative to double hcp La, ferromagnetic fcc Co (lower in r²SCAN than its usual form), fcc Ir and fcc Pd (ferromagnetic in r²SCAN, unlike the real metal; the moments lower that metal by about 10 meV per Pd atom).", "No lower state came from starting with parallel spins."]}, "run_times": {"relaxation_and_ground_state": ["The learned potential PET-OMat, first guess at the structure, which DFT may not use (12 atoms): 13 s on 4 vCPUs (AMD EPYC).", "r²SCAN single point, 2 runs (12 atoms): 16 s (90 k-points, light settings) and 56 s (24 k-points, spin-polarised) on 4 vCPUs (AMD EPYC).", "r²SCAN single point, 3 runs (12 atoms): from 30 s to 38 s (both of those: 90 k-points, spin-polarised, light settings) on 16 vCPUs (Intel Xeon), summing to 1.7 min.", "r²SCAN relaxation, 2 runs (12 atoms): 26 s (108 k-points, 6 steps) and 60 s (96 k-points, 9 steps) on 16 vCPUs (Intel Xeon).", "r²SCAN single point with band energies (12 atoms, 120 k-points, bands at 204 k-points): 32 s on 16 vCPUs (Intel Xeon).", "r²SCAN single point with density of states (12 atoms, 60 k-points, 480-point k-mesh for the density of states): 20 s on 16 vCPUs (Intel Xeon).", "r²SCAN+SOC single point with density of states (12 atoms, 60 k-points, 480-point k-mesh for the density of states): 2.4 min on 16 vCPUs (Intel Xeon).", "Together these used 1.8 vCPU-hours."]}}